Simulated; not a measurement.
{"material": "amorphous B₅₄Al₂₈Mg₁₃Si₅ oxynitride with 25% N", "nominal_atomic_percent": {"Al": 12.19, "B": 23.5, "Mg": 5.66, "N": 14.12, "O": 42.36, "Si": 2.18}, "how_its_cells_were_made": "The learned potential PET-MAD-S 1.6 cooled 6 melts of about 100 atoms (starting temperature 3000 to 4100 K) at 84 to 110 K/ps, with its pressure corrected to DFT's, to 45% of their starting temperature, and then to 300 K in a few ps. VASP, in r²SCAN+rVV10 without spin, then relaxed each glass's atoms and volume at 0 K. Springs kept the hot anions from pairing. So fast a quench leaves more disorder than a real glass has, and the composition may really crystallise or unmix.", "cell": "Number 3 of 6. One cell's values scatter about the glass's.", "atoms_in_the_cell": {"Al": 12, "B": 24, "Mg": 6, "N": 14, "O": 43, "Si": 2}, "structure": {"method": "A learned potential's quench, last relaxed in r²SCAN+rVV10 by our DFT code.", "cubic_cell_side_angstrom": 10.125, "positions_angstrom": {"Al": [[5.56, 8.7, 5.68], [6.93, 7.72, 9.28], [1.74, 0.92, 4.12], [0.67, 5.79, 7.46], [0.2, 2.99, 8.81], [5.71, 3.74, 4.25], [1.78, 0.66, 7.21], [8.54, 7.79, 2.09], [3.77, 9.75, 2.69], [7.96, 0.91, 5.84], [7.41, 1.82, 9.75], [4.06, 8.95, 8.2]], "B": [[1.28, 3.14, 6.32], [7.85, 2.81, 7.33], [3.18, 2.73, 2.86], [5.62, 2.19, 6.44], [7.58, 9.9, 3.87], [3.42, 4.64, 4.32], [9.93, 9.11, 7.25], [6.44, 3.82, 1.31], [5.07, 1.08, 0.95], [3.27, 9.22, 5.49], [8.48, 7.19, 6.98], [1.93, 2.85, 0.71], [6.23, 5.05, 8.1], [6.43, 6.81, 3.82], [7.58, 4.94, 6.13], [0.41, 5.43, 0.07], [6.55, 0.32, 7.95], [4.25, 4.72, 1.93], [4.18, 8.19, 0.36], [0.99, 4.77, 4.75], [4.49, 4.27, 6.74], [0.85, 8.91, 2.31], [4.4, 6.9, 2.29], [2.18, 7.01, 9.34]], "Mg": [[9.6, 2.61, 4.44], [1.83, 9.9, 9.84], [1.27, 6.07, 2.32], [8.26, 5.28, 9.95], [8.38, 4.9, 3.16], [3.81, 2.24, 8.85]], "N": [[4.24, 4.56, 5.4], [4.36, 8.2, 1.78], [6.87, 3.41, 2.64], [6.71, 1.58, 7.22], [8.04, 1.17, 3.93], [2.15, 10.04, 5.6], [1.35, 2.4, 7.52], [4.08, 3.88, 3.13], [10.09, 4.89, 8.94], [7.15, 4.18, 7.3], [0.73, 2.13, 0.29], [2.99, 8.17, 9.66], [0.18, 7.76, 2.61], [1.03, 4.57, 6.16]], "O": [[7.67, 9.15, 2.79], [0.38, 9.77, 1.16], [4.24, 9.26, 4.43], [4.91, 5.13, 7.72], [2.16, 5.22, 4.05], [9.21, 9.92, 6.47], [5.27, 8.34, 9.58], [1.35, 2.47, 5.06], [2.83, 3.36, 10.01], [5.9, 0.98, 2.08], [5.25, 6.36, 3.2], [3.33, 1.5, 3.41], [5.52, 1.75, 9.97], [7.19, 4.63, 4.87], [7.27, 3.59, 0.25], [3.18, 0.41, 8.36], [3.52, 5.89, 1.78], [8.65, 2.56, 6.16], [6.66, 5.91, 9.04], [0.73, 9.6, 8.14], [2.03, 6.64, 8.07], [8.46, 6.0, 6.3], [5.7, 2.22, 5.12], [3.83, 0.53, 1.05], [1.45, 6.35, 0.24], [3.83, 8.38, 6.48], [0.33, 1.43, 3.02], [6.3, 7.24, 5.07], [7.26, 0.09, 9.08], [9.81, 7.65, 7.13], [2.12, 3.06, 2.08], [8.08, 7.39, 0.43], [9.83, 5.16, 1.23], [6.96, 9.66, 5.11], [7.5, 7.83, 7.61], [8.37, 1.44, 1.25], [10.05, 4.53, 3.94], [1.99, 9.51, 2.89], [5.62, 9.6, 7.37], [8.6, 2.45, 8.56], [5.27, 4.49, 1.06], [4.6, 2.88, 7.14], [7.58, 6.61, 3.07]], "Si": [[7.29, 1.75, 2.57], [10.06, 1.21, 1.47]]}}, "density": {"method": "The volume that VASP's r²SCAN+rVV10 gave after the learned potential's quench.", "known_error": "It was 4% from the measured density (root mean square) in 45 oxide glasses and dense films.", "g_per_cm3": 2.67}, "thermal_conductivity": {"method": "Calculated by the harmonic theory of Allen and Feldman, in r²SCAN+rVV10 without spin, by our plane-wave PAW DFT code. That relaxed the cell's atoms again at its volume, to 0.003 eV/Å, and found its force constants by perturbation theory, at 500 eV and Γ. They were interpolated to 4×4×4 wavevectors, with the long-ranged forces of the Born charges. A mode's diffusivity sums its couplings to the others by the heat flux, and we gave that sum's delta function a Gaussian's standard deviation of 1.8 meV, which is four spacings of the lower half of the modes. The modes have Bose–Einstein statistics, and the structure is frozen at every temperature. Anharmonicity, the long free paths of sound waves, any electrons' heat and a film's interfaces are left out.", "known_error": "It usually reads low, and it failed its check on films. For about 55 bulk oxide glasses at room temperature, it gave a median 0.8 of the measured value, and 0.65 to 1.1 for eight in ten. About a quarter of those were measured as diffusivities, which we multiplied by our own heat capacities. For 19 oxide and nitride films the median was 0.8 too, but that range was 0.5 to 1.6, and it predicted the changes between one laboratory's films no better than assuming none. In–Zn and In–Ga–Zn oxides read 0.45 to 0.75, and no oxide of Hf or Zr could be checked. Other temperatures are nearly unchecked, and the cold values can be much lower still, as Si₃N₄'s was at 100 K.", "at_300_k_w_per_m_k": 1.0, "along_x_y_and_z_at_300_k_w_per_m_k": [0.999, 0.906, 1.1], "by_temperature_w_per_m_k": {"100 K": 0.428, "150 K": 0.641, "200 K": 0.799, "250 K": 0.914, "300 K": 1.0, "400 K": 1.12, "500 K": 1.2, "600 K": 1.25}}, "dielectric_response": {"method": "Perturbation theory in r²SCAN+rVV10 by our DFT code, on a shifted 2×2×2 mesh, with the ions' part from the harmonic modes at Γ. One soft mode can dominate that part in a cell.", "known_error": "These weren't themselves checked against measurements. In 356 oxide cells both constants were a median 2% above those of a method in VASP, whose static constant erred by about 25% against measured oxides. That one was 1.6 to 1.8 times too high for five of nine films with much La or Zr, and only 0.4 to 0.6 of the four highest measured constants, those of Nb₂O₅, SrTa₂O₆, LaLuO₃ and a bismuth borate.", "electronic_dielectric_constant": 2.9, "static_dielectric_constant": 7.28, "mean_born_charges_e": {"Al": 2.85, "B": 2.13, "Mg": 2.11, "N": -2.02, "O": -1.77, "Si": 3.19}}, "run_times": ["r²SCAN+rVV10 relaxation, perturbation theory with a field and Allen–Feldman sums in our DFT code (101 atoms): 367 s on 16 vCPUs (AMD EPYC)."]}